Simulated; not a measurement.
{"formula": "BaTa2O6", "space_group": "P-31m", "property": "point defect", "of": {"defect": "F on O's site"}, "method": {"name": "r²SCAN supercell at one k-point, searched from several starting structures in PBEsol, corrected for its size, and set against HSE06's band edges", "program": "VASP 6.6.1, with our DFT code for the band edges and the permittivity, and pydefect 0.10.1 for the correction"}, "notes": ["Charges from +1 to −1 were calculated, in a supercell of 72 atoms whose images lie 10.7 Å apart. There, at one mean-value k-point, away from Γ, VASP relaxed ten defect structures with PBEsol, and then, with r²SCAN, the best at each charge that the defect held. A relaxation stops, often at its first step in the second functional, once it is predicted to gain under 4 meV more in the first or 8 meV in the second, and that gain is counted. One that runs out of steps may have up to 50 meV left. The size correction (after Kumagai and Oba) uses a static permittivity of 9.5 to 18.3 by axis.", "The remaining notes are on the crystal's structure and ground state.", "In a wide-gap oxide of Ti, V, Nb, Ta, Mo or W, the gap in r²SCAN is typically 0 to 15% below the measured edge of absorption, by our tests."], "caution": "Some of these results are doubtful; see the notes after them.", "values": {"host_band_gap_eV": 5.93, "stable_charges": [1, 0, -1], "transition_levels": [{"charges": "+1/0", "above_valence_band_eV": 4.71, "below_conduction_band_eV": 1.22}, {"charges": "0/-1", "above_valence_band_eV": 4.76, "below_conduction_band_eV": 1.18}], "formation_energy_with_fermi_level_at_valence_band_top_eV": {"+1": -3.46, "0": 1.25, "-1": 6.0}, "formation_energy_with_fermi_level_in_mid_gap_eV": -0.49, "growth_for_these_energies": {"favours_the_defect": "most", "chemical_potentials_from_elements_at_0_K_eV": {"F": -4.51, "O": -4.1}, "in_equilibrium_with": ["solid BaTa₄O₁₁ (structure by analogy)", "solid BaF₂ from the Materials Project", "solid Ba₂Ta₁₅O₃₂ from the Materials Project"]}, "unpaired_electrons": {"+1": 0, "0": 1, "-1": 0}, "capture_of_a_carrier": {"charge_before": 0, "captures": "hole", "zero_phonon_line_eV": 4.71, "relaxation_energy_eV": 1.57, "mean_phonon_energy_meV": 56, "huang_rhys_factor": null, "classical_barrier_to_nonradiative_capture_eV": 1.57, "emission_peak_if_radiative_eV": 3.14, "emission_width_at_300_K_eV": 0.78}}, "structure": {"cell": {"a": 5.351, "c": 5.679}, "sites": [["Ba", "1a", 0, 0, 0], ["Ta", "2d", "1/3", "2/3", 0.5], ["O", "6k", 0.3953, 0, 0.303]], "relaxed_in": "r²SCAN", "starting_structure": "a calculated one from the Alexandria database"}, "ground_state": {"method": "r²SCAN", "program": "our DFT code", "energy_above_hull_meV_per_atom": 17, "magnetic_order": "none"}, "notes_on_the_results": {"notes": ["Aligned by the mean electrostatic potential, HSE06's valence-band top lies 0.71 eV below r²SCAN's, and its conduction-band bottom 0.39 eV above r²SCAN's, whose gap is 4.84 eV with the supercell's settings. These values leave out spin–orbit coupling, which narrows the ground state's gap by 0.05 eV. Unless it is said below, a deep level stays put while those edges move, so its depth changes by that edge's shift.", "At a charge of +1, it has 2 Ta at 2.19 Å, 1 O at 2.47 Å and 1 Ba at 2.77 Å, where O had 2 Ta at 1.99 Å, 1 O at 2.50 Å and 1 Ba at 2.73 Å. At a charge of 0, with one unpaired electron and 77% of the atoms' spin on two Ta, it has 2 Ta at 2.17 to 2.23 Å, 1 O at 2.48 Å and 1 Ba at 2.72 Å, where O had 2 Ta at 1.99 Å, 1 O at 2.50 Å and 1 Ba at 2.73 Å. At a charge of −1, it has 2 Ta at 2.16 to 2.25 Å, 1 O at 2.51 Å and 1 Ba at 2.70 Å, where O had 2 Ta at 1.99 Å, 1 O at 2.50 Å and 1 Ba at 2.73 Å, and one O atom has moved 0.7 Å off its site.", "At a charge of 0 the defect can capture a hole from the valence-band top, which frees 4.71 eV. The atoms then move, by 8.3 amu^½ Å in mass-weighted distance, and give 1.57 eV to phonons, so the emission peaks at 3.14 eV. Of that relaxation, 0.40 eV is the correction for the cell's size, mostly for the ions' polarisation beyond it. The motion and its forces are only those within the cell. By the forces that set off that motion, the phonons' mean energy is 56 meV, and so the Huang–Rhys factor is 28. That makes the band 0.70 eV wide at half its height in the cold, and 0.78 eV at 300 K. The two states' parabolas cross 1.6 eV up, which is the classical barrier to capture without light. Any error in HSE06's gap passes into these energies. Stiff modes rule the phonons' mean energy, and far softer ones the atoms' motion, so that Huang–Rhys factor can't be trusted. The hole is taken from its band's edge, though by this method it first traps itself in this crystal, by 0.75 eV, which would lower the zero-phonon line by as much. In our tests in GaN, this method's emission peaks were 0.15 to 0.9 eV too low.", "F₂ and O₂ are taken as no richer than at 1000 K and 1 bar, and all else is at 0 K. With the Fermi level less than 3.46 eV above the valence-band top its energy is below zero, so it would form until it had pushed the Fermi level back.", "The charge 0 is stable by only 0.02 eV, which is within this method's error, so it may not be stable at all. Only the nearest neighbours are listed, so longer bonds may be left out. In such a compound of Ta, HSE06's gap may be too wide as well as too narrow, and the levels' depths err with it. The edges' error also passes into the formation energies of charged states, and of those with a shallow or localised carrier.", "The remaining notes are on the crystal's structure and ground state.", "The crystal lies 17 meV per atom above another structure of this formula, one built by analogy with a form of BaNb₂O₆, in space group Pbam."], "on_the_method": {"known_error": "Twenty donors' levels were 0.15 eV from measured ones on average, but the seven deeper than 0.1 eV were 0.4 off and the worst 1.4; formation energies were 0.5 eV off for Schottky and Frenkel pairs, nearly all in halides, and a like calculation of neutral oxygen vacancies was 0.8 eV off."}}, "run_times": {"this_property": ["Our DFT code, r²SCAN single point (9 atoms, 81 k-points): 4 s on 4 vCPUs (AMD EPYC 9R45).", "Our DFT code, HSE06 single point with band energies (9 atoms, 4×4×4 k-mesh, bands at 5 k-points): 67 s on 16 vCPUs (Intel Xeon).", "Our DFT code, r²SCAN single point with band energies (9 atoms, 180 k-points, bands at 4 k-points): 8 s on 4 vCPUs (Intel Xeon 6975P-C).", "Our DFT code, r²SCAN DFPT Γ-point phonons, permittivity and Born charges with their ground state (9 atoms, 81 k-points, further k-points of its own for the field's response): 13 s on 16 vCPUs (AMD EPYC).", "pydefect, finite-size charge corrections, 11 runs: 2 to 3 s each on 4 vCPUs, summing to 27 s.", "Its runs, timed or not, include those on the perfect crystal, and any on an element, but not those behind its hull of competing phases."]}}